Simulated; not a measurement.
{"formula": "ZnInGaO4", "space_group": "R3m", "property": "surface energy and band edges", "of": {"face": "(0 1 -1 2)", "terminations": ["half a plane of In, with O at 0.78 Å beneath it as cut", "half a plane of In, with O at 0.66 Å beneath it as cut"]}, "method": {"name": "r²SCAN on a slab, with HSE06 for the band edges that are marked so", "program": "dft", "known_error": "We haven't tested such a face's values against measurement."}, "notes": ["The surface stress is rough: in our test on one face of a metal, it went from 0.8 to 1.9 N/m with the mesh and the thickness.", "The cut leaves half of one plane on each side, and a face that ends in a whole plane can have very different values.", "The cut breaks 10.3 In–O (2.19 Å), 3.4 Ga–O (1.91 Å) and 3.4 Zn–O (1.99 Å) bonds per nm², for the two new faces together.", "The slab's two sides differ, so its energy and stress are their means, and any pair of numbers is in the order of the terminations.", "The slab is bare and stoichiometric. A learned potential (PET-OMat) chose its cut and starting positions, from which r²SCAN relaxed it, with its middle held. A reconstruction may have been missed.", "The remaining notes are on the crystal's structure and ground state.", "The gap of an oxide of Zn, Cd, In or tetravalent Sn in r²SCAN is often half the real one."], "caution": "Some of these results are doubtful; see the notes after them.", "values": {"mean_surface_energy_J_per_m2": 1.63, "ionisation_energy_eV": null, "electron_affinity_eV": null, "mean_tensile_surface_stress_averaged_over_directions_N_per_m": -0.6, "outer_atoms_move_out_from_slab_middle_A": [{"In": -0.29}, {"In": -0.46}]}, "structure": {"cell": {"a": 3.311, "c": 25.763}, "sites": [["Zn", "3a", 0, 0, 0], ["In", "3a", 0, 0, 0.2157], ["Ga", "3a", 0, 0, 0.4316], ["O", "3a", 0, 0, 0.0978], ["O", "3a", 0, 0, 0.3553], ["O", "3a", 0, 0, 0.5074], ["O", "3a", 0, 0, 0.9235]], "relaxed_in": "r²SCAN", "starting_structure": "a calculated one from the Materials Project", "slab": {"atoms": 84, "thickness_A": 16.8, "surface_cell": {"a": 6.62, "b": 8.8, "gamma": 90.0}}}, "ground_state": {"method": "r²SCAN", "program": "dft", "energy_above_hull_meV_per_atom": 22, "magnetic_order": "none"}, "notes_on_the_results": {"notes": ["Once relaxed, the slab seems to have an electric field inside, which tilts its levels from one face to the other. So its levels are unreliable, and aren't given as values.", "The slab has next to no gap, because its faces have states of their own or charge passes between them. Moments or a larger reconstruction could open a gap and lower the energy."]}, "run_times": {"this_property": ["The learned potential PET-OMat, first guess at the structure, which DFT may not use (7 atoms): 10 s on 4 vCPUs (AMD EPYC).", "The learned potential PET-OMat, screening and relaxations of candidate slabs, 6 runs (at most 128 atoms): from 26 s (1 face) to 4.4 min (13 faces) on 16 vCPUs, summing to 8.2 min.", "r²SCAN single point, 16 runs: from 33 s (21 atoms, 289 k-points, cell with vacuum) to 16 min (84 atoms, 63 k-points, cell with vacuum) on 16 vCPUs (AMD EPYC), summing to 48 min.", "r²SCAN single point, 11 runs: from 5 s (7 atoms, 147 k-points) to 2.3 min (7 atoms, 2,737 k-points) on 4 vCPUs (AMD EPYC), summing to 7.4 min.", "r²SCAN relaxation in a fixed cell, 5 runs (cell with vacuum): from 2.2 min (49 atoms, 6 k-points, 4 steps) to 16 min (84 atoms, 30 k-points, 7 steps) on 16 vCPUs (AMD EPYC), summing to 29 min.", "r²SCAN single point with band energies, 2 runs (cell with vacuum): 4.2 min (77 atoms, 12 k-points, bands at 29 k-points) and 19 min (84 atoms, 63 k-points, bands at 16 k-points) on 16 vCPUs (AMD EPYC).", "r²SCAN single point with band energies, 2 runs (7 atoms, bands at 1 k-point): 3 s (100 k-points) and 5 s (121 k-points) on 4 vCPUs (AMD EPYC).", "HSE06 single point with band energies (7 atoms, 121 k-points, bands at 2 k-points): 43 s on 16 vCPUs (AMD EPYC).", "HSE06 single point, 2 runs (cell with vacuum): 11 min (49 atoms, 6 k-points) and 28 min (56 atoms, 12 k-points) on 16 vCPUs.", "Together these used 40 vCPU-hours.", "These runs were for 6 cuts of its faces together."]}}